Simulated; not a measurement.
{"formula": "LiMgVO4", "space_group": "Cmcm", "property": "the electronic and static permittivities, Born charges and optical vibrations at Γ", "method": {"name": "the dielectric response, starting from the crystal as relaxed in PBE+U (U = 2.4 eV on V)", "program": "our DFT code", "run_in": "PBE+U", "as_run": ["Our DFT code calculated the response to a field and the vibrations at Γ by perturbation theory in PBE+U, for the relaxed crystal."], "by_quantity": ["birefringence: PBE+U, of the electrons alone, at long wavelengths; in size", "refractive index: PBE+U, of the electrons alone, at long wavelengths"], "in_general": "Perturbation theory gives the electronic permittivity and, except in most magnets, the Born charges. Where it can't take the ground state's functional, another stands in. Harmonic vibrations give the ions' part. Against measurements, r²SCAN's electronic permittivity was typically 5% off (HSE06's 2%), at worst 31% high or 66% low, and the top frequency 3%. Across 120 crystals, r²SCAN's static permittivity was typically 4% off below 20, and 21% above. Our DFT code gives the electrons' response and force constants. A repeat uses VASP. Our own scripts take slopes where runs give only forces or Berry phases, impose symmetry and sum rules, find the modes, and apply Gonze and Lee's formulas."}, "notes": ["Our DFT code calculated the response to a field and the vibrations at Γ by perturbation theory in PBE+U, for the relaxed crystal."], "structure": {"cell": {"a": 5.694, "b": 8.669, "c": 6.284}, "sites": [["Li", "4c", 0, 0.3377, 0.25], ["Mg", "4a", 0, 0, 0], ["V", "4c", 0, 0.6457, 0.25], ["O", "8f", 0, 0.2413, 0.5302], ["O", "8g", 0.2442, 0.5206, 0.25]], "relaxed_in": "PBE+U (U = 2.4 eV on V)", "starting_structure": "a measured one from the Crystallography Open Database"}, "values": {"electronic_permittivity": 3.57, "static_permittivity": 9.9, "refractive_index": 1.89, "birefringence": 0.022, "lowest_optical_vibration_at_Γ_in_cm⁻¹": 113, "highest_vibration_at_Γ_without_the_longitudinal_shift_in_cm⁻¹": 883, "highest_vibration_at_Γ_with_the_longitudinal_shift_in_cm⁻¹": 945}, "notes_on_the_results": {"notes": ["Electronic permittivity ε∞, with the ions held: 3.56 along a, 3.62 along b and 3.54 along c, with a mean of 3.57. Well below the gap and above the vibrations, the mean gives a refractive index of 1.890, and the birefringence is 0.022.", "Born charges in e, as means over directions: Li +1.10 (principal values +0.86, +1.11 and +1.33), Mg +2.52 (principal values +2.10, +2.60 and +2.88), V +3.28, O1 −1.65 (principal values −2.93, −1.09 and −0.92), O2 −1.81 (principal values −3.09, −1.18 and −1.14).", "Static permittivity, with the ions free and the cell held: 12.8 along a, 8.98 along b and 7.80 along c, with a mean of 9.85. Of the 6.28 that the ions add to the mean, 1.56 comes from the vibration at 190 cm⁻¹ (kinetic energy 55% Li and 38% O), 1.08 from that at 307 cm⁻¹ (69% Mg and 21% O) and 1.07 from that at 291 cm⁻¹ (67% Mg and 24% O). The polar vibrations' mean frequency, weighted by what each adds and taken over inverse squares, is 271 cm⁻¹.", "Optical vibrations at Γ, without the longitudinal shift, run from 113 to 883 cm⁻¹, and number 39. The lowest one's kinetic energy is 46% O, 43% V and 11% Li, and the highest one's 85% O and 14% V. With the field that a long polar wave brings, the highest frequency in any direction is 945 cm⁻¹, and that vibration's kinetic energy is 74% O and 24% V."]}, "run_times": {"this_calculation": ["Our DFT code, PBE+U DFPT Γ-point phonons, permittivity and Born charges with their ground state (14 atoms, 60 k-points): 81 s on 16 vCPUs (Intel Xeon)."]}}